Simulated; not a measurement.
{"formula": "K2Ag4S3", "space_group": "C2/m", "property": "point defect", "of": {"defect": "Ag on K's site", "site": ["K", "4i", 0.3134, 0, 0.1587]}, "method": {"name": "HSE06 supercell at one k-point, with the atoms held where r²SCAN left them after a search in PBEsol, and corrected for its size", "program": "VASP 6.6.1, with our DFT code for the band gap and the permittivities, and pydefect 0.10.1 for the correction"}, "notes": ["VASP then ran HSE06 on one of the defect's structures and on the perfect cell, with the atoms held. Those are the states that were stable in r²SCAN or might become so, with any other spin that lay lowest in PBEsol but that neither of the two could hold, and the hybrid hasn't tested any other charge. The valence-band top is the perfect cell's highest level, moved by r²SCAN's step from its k-point to the true top, and the gap of 0.9 eV is HSE06's by our DFT code.", "An electron that might trap itself beside it wasn't sought. Only the nearest neighbours are listed, so longer bonds may be left out.", "The remaining notes are on the crystal's structure and ground state.", "r²SCAN puts Cu's and Ag's filled d levels too high, so such a compound's gap is typically 0.6 to 1.1 eV too narrow, and can close."], "caution": "Some of these results are doubtful; see the notes after them.", "values": {"host_band_gap_eV": 0.88, "stable_charges": [0], "transition_levels": []}, "structure": {"cell": {"a": 17.573, "b": 4.265, "c": 11.586, "beta": 108.25}, "sites": [["K", "4i", 0.1679, 0, 0.3404], ["K", "4i", 0.3134, 0, 0.1587], ["Ag", "4i", 0.092, 0, 0.0111], ["Ag", "4i", 0.0888, 0, 0.5848], ["Ag", "4i", 0.4777, 0, 0.8677], ["Ag", "4i", 0.4868, 0, 0.6223], ["S", "4i", 0.0332, 0, 0.7753], ["S", "4i", 0.3378, 0, 0.886], ["S", "4i", 0.354, 0, 0.4595]], "relaxed_in": "r²SCAN", "starting_structure": "a measured one from the Crystallography Open Database"}, "ground_state": {"method": "r²SCAN", "program": "our DFT code", "energy_above_hull_meV_per_atom": 0, "magnetic_order": "none"}, "notes_on_the_results": {"notes": ["Charges from +2 to −2 were calculated, in a supercell of 54 atoms whose images lie 10.9 Å apart. There, at one mean-value k-point, away from Γ, VASP relaxed 16 defect structures with PBEsol, and then, with r²SCAN, the best at each charge that the defect held. A relaxation stops, often at its first step in the second functional, once it is predicted to gain under 4 meV more in the first or 8 meV in the second, and that gain is counted. One that runs out of steps may have up to 50 meV left. The size correction (after Kumagai and Oba) uses a static permittivity of 8 to 22 by axis, from our DFT code's perturbation theory with r²SCAN. That functional gives this crystal a direct gap of only 0.38 eV, so the permittivity is a rough one, from a coarse k-mesh that avoids the points of high symmetry. Of two sites it is on the one that is lowest at a charge of 0, by 0.07 eV in PBEsol. Its other charges were started only there, and on another site its levels may differ.", "The defect is neutral at every Fermi level, with no level found in the gap. No positive state was found to be stable in the gap. No negative state was found to be stable in the gap.", "Counting from the valence-band top, the study from r²SCAN's energies, in the same gap, has no level in the gap.", "At a charge of 0, it has 4 S at 2.49 to 3.18 Å and 4 Ag at 2.96 to 3.56 Å, where K had 6 S at 3.33 Å, 7 Ag at 3.62 to 3.78 Å and 1 K at 3.79 Å (of which 1 K is now 4.51 Å away, 3 Ag are now 3.96 to 4.15 Å away and 2 S are now 3.90 Å away), and lies 0.9 Å off the site, and one S atom has moved 1.5 Å towards the defect's site.", "At a charge of 0 at least one starting structure didn't settle, or rearranged the whole cell, and is left out. Where Ag has a partly filled d or f shell, its levels are less sure, since its structures and spins come from semilocal functionals, and a hybrid too can misplace such a shell."], "on_the_method": {"known_error": "This sort of defect wasn't checked systematically, but donors' levels deeper than 0.1 eV were 0.3 eV from measured ones on average, and anion vacancies' 0.5 eV."}}, "run_times": {"this_property": ["Our DFT code, r²SCAN single point (18 atoms, 36 k-points): 22 s on 4 vCPUs (Intel Xeon).", "Our DFT code, HSE06 single point, 2 runs (18 atoms, 60 k-points): 3.1 to 3.4 min each on 32 vCPUs (Intel Xeon).", "Our DFT code, r²SCAN single point with band energies (18 atoms, 60 k-points, bands at 4 k-points): 51 s on 4 vCPUs (Intel Xeon).", "Our DFT code, r²SCAN DFPT permittivity and Born charges with their ground state (18 atoms, 25 k-points): 9.2 min on 16 vCPUs (Intel Xeon).", "Our DFT code, r²SCAN DFPT Γ-point phonons with their ground state (18 atoms, 25 k-points): 14 min on 16 vCPUs (AMD EPYC).", "pydefect, finite-size charge corrections, 12 runs: 2 to 4 s each on 4 vCPUs, summing to 30 s.", "Its runs, timed or not, include those on the perfect crystal, and the semilocal search for the defect's structures."]}}